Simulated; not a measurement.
{"formula": "AlTi4N3", "space_group": "P6_3/mmc", "property": "core-level shift in X-ray photoemission", "of": {"line": "N 1s", "reference": "TiN, in space group 225"}, "method": {"name": "r²SCAN without spin–orbit coupling, with a core electron lifted to the Fermi level on one atom in a supercell of 144 atoms, and the valence electrons relaxed (ΔSCF). Our own script subtracts the reference crystal's result", "program": "VASP 6.6.1", "known_error": "In our tests on 43 lines of metals it missed the measured shifts by 0.3 eV on average, and Pd's and Pt's in intermetallics were about 0.6 too high."}, "notes": ["The sites of N are numbered as the structure lists them, and a value without a site is the mean over its atoms.", "A positive shift is a higher binding energy than the reference's. The initial-state part is from the level's depth in the ground state, and the screening part is positive where the hole is screened less well than in the reference. Satellites, vibrations and surfaces are left out.", "The level's depth is from the crystal's own cell, and the screening part from two runs of the supercell with the same settings, with the hole and without. There the hole's atom is a species of its own, and the others may have softer PAW files.", "The reference was calculated at its measured structure."], "caution": "The crystal's structure or ground state is in some doubt; see the notes after the results.", "values": {"binding_energy_from_the_fermi_level_eV": 397.41, "binding_energy_shift_eV": 0.24, "initial_state_part_eV": 0.1, "screening_part_eV": 0.14, "binding_energy_from_the_fermi_level_by_site_eV": {"N1": 397.16, "N2": 397.54}, "binding_energy_shift_by_site_eV": {"N1": -0.01, "N2": 0.37}, "initial_state_part_by_site_eV": {"N1": -0.07, "N2": 0.19}, "screening_part_by_site_eV": {"N1": 0.06, "N2": 0.18}, "counted_from": "the Fermi level", "reference_counted_from": "the Fermi level"}, "structure": {"cell": {"a": 2.98, "c": 23.405}, "sites": [["Al", "2c", "1/3", "2/3", 0.25], ["Ti", "4e", 0, 0, 0.1544], ["Ti", "4f", "1/3", "2/3", 0.0539], ["N", "2a", 0, 0, 0], ["N", "4f", "1/3", "2/3", 0.6052]], "relaxed_in": "r²SCAN", "starting_structure": "a measured one from the Crystallography Open Database"}, "ground_state": {"method": "r²SCAN", "program": "our DFT code", "energy_above_hull_meV_per_atom": 0, "magnetic_order": "none"}, "notes_on_the_results": {"notes": ["The remaining notes are on the crystal's structure and ground state.", "The ground state's bands, in r²SCAN, touch or overlap only slightly, and that functional can close a real gap."]}, "run_times": {"this_property": ["VASP, r²SCAN ground state with its core levels, 2 runs: 46 s (2 atoms, 22×22×22 k-mesh) and 4.8 min (16 atoms, 867 k-points) on 16 vCPUs.", "VASP, r²SCAN ΔSCF core-level binding energy from a ground state and a core-hole run, 3 runs: from 6.1 min (54 atoms, 4×4×4 k-mesh) to 2.3 h (144 atoms, 32 k-points) on 16 vCPUs (AMD EPYC), summing to 3.6 h.", "Together these used 59 vCPU-hours.", "Its runs, timed or not, include those on its reference."]}}